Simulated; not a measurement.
{"material": "amorphous In₈₇Zn₁₃ oxide", "family": "amorphous oxide semiconductors", "design": {"base": "In", "second": "Zn", "second_percent": 13, "third": null, "third_percent": 0, "fourth": null, "fourth_percent": 0}, "nominal_atomic_percent": {"In": 35.73, "O": 58.93, "Zn": 5.34}, "method": "One cell of this glass, which learned potentials quenched from the melt and DFT then relaxed. One cell's values scatter about the glass's. Springs kept the hot anions from pairing. So fast a quench leaves more disorder than a real glass has, and the composition may really crystallise or unmix. VASP then calculated the cells in r²SCAN+rVV10 at one k-point, without spin. A cell counts as relaxed if no force is over 0.15 eV/Å. A learned potential proposes how the ions follow a strain or a field, and directions in which it slides are pinned. That can leave one cell's modulus a fifth too high. The moduli are Voigt's averages, an upper bound. Neighbours are counted within 1.32 times the cation's usual distance to its three nearest anions, and their means are over the cations. The mean bond length averages each kind of bond's median. The formation energy is from the elements' crystals and molecules, whose runs had their own cutoff and k-meshes, with no correction. The electrons' responses are plain r²SCAN's. ε∞ is from our DFT code, by perturbation theory on a 3×3×3 mesh, with the cells as VASP had relaxed them. The ions' part of κ is VASP's, with Born charges from a finite field at one k-point. The spectrum is VASP's, of independent electrons on a 3×3×3 mesh, with the empty bands raised by HSE06's shift. Tauc's line is fitted where α is 30,000 to 200,000 per cm, and no gap is given where it ends well below the cells' lowest transitions. The index is at 633 nm, from our DFT code's ε∞, with that spectrum's dispersion.", "check_against_measurements": {"summary": "Against measurements on dense films and bulk glasses of oxides and oxynitrides, this method's mean error, and its root-mean-square error in a change, were: density 1% low and 5% (45 cases); Young's modulus 18% low and 21% (29 cases); index 1% high and 3% (34 cases); dielectric constant κ 3% low and 37% (76 cases); Tauc gap 13% low and 23% (31 cases, and 1 with no value). Over amorphous materials of all sorts, they were 1% high and 2% for 50 bond lengths, and 1% high and 13% for 53 coordination numbers. No formation energy or thermal conductivity was compared. Those cases had ε∞ from VASP's finite field at one k-point, so the index and κ with our DFT code's ε∞ haven't been compared with measurements.", "properties": {"density": {"bar": "met", "least_change_taken_as_resolved": "12%"}, "Young's modulus": {"bar": "missed, with an error in a change of 21% (23% among films), against a bar of 11% and 64% for predicting no change", "least_change_taken_as_resolved": "26%"}, "refractive index": {"bar": "missed, with an error in a change of 4.1% among films, against a bar of 3.5% and 19% for predicting no change", "least_change_taken_as_resolved": "7%"}, "dielectric constant κ": {"bar": "missed, with an error in a change of 37% (45% among films), against a bar of 15% and 90% for predicting no change", "least_change_taken_as_resolved": "57%"}, "mean bond length": {"bar": "missed, with an error in a change of 2.7% among films, against a bar of 2% and 22% for predicting no change", "least_change_taken_as_resolved": "4%"}, "mean coordination number": {"bar": "missed, with an error in a change of 13% (15% among films), against a bar of 10% and 69% for predicting no change", "least_change_taken_as_resolved": "17%"}}}, "atoms_in_the_cell": {"In": 36, "O": 59, "Zn": 5}, "density_g_per_cm3": 6.901, "youngs_modulus_gpa": 122.291, "mean_coordination": 5.537, "mean_bond_length_angstrom": 2.15, "formation_energy_ev_per_atom": -1.762, "static_dielectric_constant": 15.226, "refractive_index": 2.25, "bulk_modulus_gpa": 119.63, "shear_modulus_gpa": 45.987, "electronic_dielectric_constant": 4.659, "hse06_gap_between_levels_at_gamma_ev": 1.637, "failures": [], "structure_from_the_learned_potential": {"cubic_cell_side_angstrom": 10.931, "positions_angstrom": {"In": [[2.938, 0.329, 5.258], [8.615, 0.65, 9.782], [0.804, 2.841, 4.225], [9.047, 2.404, 1.609], [8.994, 3.384, 7.058], [0.605, 9.019, 9.8], [0.187, 9.183, 5.111], [6.164, 1.702, 6.884], [8.573, 9.626, 1.452], [5.267, 9.173, 6.22], [2.542, 8.51, 7.537], [0.114, 0.756, 7.536], [6.733, 3.33, 3.953], [8.378, 5.713, 1.642], [7.813, 8.392, 4.346], [3.959, 3.605, 5.623], [8.447, 9.702, 7.176], [4.234, 7.345, 9.793], [8.837, 0.723, 4.452], [3.064, 8.627, 3.568], [3.949, 5.119, 1.951], [1.088, 3.695, 7.687], [3.391, 0.883, 8.469], [0.423, 10.906, 2.082], [5.734, 7.954, 1.52], [1.844, 6.135, 5.248], [3.786, 4.334, 8.975], [5.795, 0.273, 3.444], [9.891, 6.748, 7.318], [8.235, 7.585, 9.949], [3.424, 10.51, 0.418], [6.673, 5.792, 7.063], [5.396, 2.24, 0.708], [1.736, 2.817, 0.319], [0.995, 7.566, 1.677], [10.687, 5.249, 10.244]], "O": [[7.488, 1.426, 2.962], [9.496, 0.517, 0.821], [3.418, 7.805, 5.669], [10.84, 2.688, 6.221], [8.225, 6.601, 3.495], [7.729, 9.715, 10.359], [8.374, 5.374, 10.471], [7.876, 2.278, 5.62], [7.443, 2.324, 0.007], [6.781, 9.421, 2.686], [5.074, 6.241, 0.442], [10.589, 3.473, 0.55], [4.549, 7.196, 3.007], [1.156, 7.658, 3.809], [10.28, 7.295, 9.449], [9.509, 9.785, 3.395], [9.565, 1.994, 8.57], [4.46, 0.189, 6.817], [1.592, 1.843, 8.517], [4.944, 9.042, 10.885], [5.288, 1.953, 4.851], [2.188, 7.454, 9.325], [10.761, 9.121, 0.858], [1.701, 0.79, 0.676], [2.412, 2.253, 5.342], [9.905, 10.838, 6.008], [10.382, 1.606, 3.223], [1.694, 4.345, 9.669], [10.059, 10.119, 8.683], [7.84, 7.564, 7.963], [1.516, 10.401, 3.862], [7.075, 3.722, 7.952], [10.31, 4.82, 8.188], [2.608, 4.82, 6.868], [7.124, 0.192, 8.134], [9.337, 8.245, 5.85], [3.84, 3.441, 10.907], [4.725, 8.783, 8.199], [10.433, 6.109, 1.31], [2.136, 5.878, 1.345], [4.772, 0.762, 10.016], [4.611, 0.695, 1.825], [5.058, 5.86, 8.469], [0.277, 4.918, 4.258], [8.525, 4.02, 2.903], [4.382, 10.007, 4.387], [5.815, 4.685, 5.405], [5.573, 3.791, 2.234], [7.128, 10.166, 5.431], [2.547, 8.999, 1.581], [8.65, 5.348, 6.2], [6.29, 7.443, 5.625], [1.867, 3.27, 2.408], [2.364, 10.112, 9.355], [0.824, 7.441, 6.596], [7.784, 7.625, 1.007], [4.385, 2.751, 7.671], [1.613, 10.219, 6.607], [3.377, 5.109, 4.187]], "Zn": [[7.561, 3.828, 9.757], [9.335, 5.352, 4.397], [0.714, 4.802, 2.212], [5.872, 10.091, 9.442], [4.909, 6.369, 4.712]]}}, "structure_relaxed_by_dft": {"cubic_cell_side_angstrom": 10.915, "positions_angstrom": {"In": [[2.944, 0.341, 5.253], [8.596, 0.649, 9.766], [0.812, 2.835, 4.215], [9.046, 2.397, 1.604], [8.984, 3.384, 7.044], [0.602, 9.01, 9.794], [0.186, 9.173, 5.112], [6.159, 1.71, 6.878], [8.562, 9.615, 1.446], [5.258, 9.16, 6.213], [2.537, 8.493, 7.53], [0.119, 0.762, 7.53], [6.726, 3.325, 3.943], [8.335, 5.69, 1.636], [7.806, 8.372, 4.334], [3.954, 3.61, 5.611], [8.434, 9.682, 7.17], [4.227, 7.333, 9.782], [8.828, 0.719, 4.447], [3.053, 8.623, 3.56], [3.927, 5.087, 1.943], [1.099, 3.699, 7.672], [3.391, 0.879, 8.458], [0.435, 10.88, 2.08], [5.733, 7.929, 1.523], [1.84, 6.131, 5.23], [3.797, 4.329, 8.972], [5.795, 0.266, 3.446], [9.879, 6.733, 7.303], [8.216, 7.567, 9.935], [3.421, 10.495, 0.42], [6.661, 5.788, 7.042], [5.399, 2.231, 0.71], [1.741, 2.814, 0.312], [0.973, 7.543, 1.677], [10.676, 5.248, 10.229]], "O": [[7.482, 1.421, 2.942], [9.493, 0.516, 0.809], [3.415, 7.793, 5.658], [10.826, 2.682, 6.209], [8.161, 6.565, 3.496], [7.71, 9.698, 10.341], [8.356, 5.358, 10.446], [7.868, 2.277, 5.602], [7.438, 2.309, 0.009], [6.774, 9.407, 2.681], [5.062, 6.216, 0.443], [10.585, 3.472, 0.56], [4.526, 7.195, 2.997], [1.142, 7.654, 3.806], [10.26, 7.29, 9.433], [9.5, 9.758, 3.396], [9.544, 1.998, 8.557], [4.466, 0.191, 6.81], [1.593, 1.85, 8.519], [4.927, 9.022, 10.886], [5.271, 1.952, 4.839], [2.178, 7.439, 9.32], [10.725, 9.103, 0.858], [1.701, 0.791, 0.675], [2.405, 2.261, 5.361], [9.894, 10.821, 6.007], [10.375, 1.597, 3.217], [1.7, 4.351, 9.654], [10.042, 10.104, 8.672], [7.82, 7.548, 7.949], [1.52, 10.4, 3.869], [7.048, 3.702, 7.922], [10.296, 4.814, 8.174], [2.605, 4.834, 6.843], [7.119, 0.197, 8.117], [9.319, 8.225, 5.839], [3.843, 3.434, 10.901], [4.721, 8.772, 8.196], [10.389, 6.102, 1.313], [2.12, 5.865, 1.333], [4.775, 0.766, 10.005], [4.602, 0.692, 1.834], [5.056, 5.86, 8.452], [0.283, 4.913, 4.247], [8.523, 4.005, 2.903], [4.377, 9.992, 4.381], [5.812, 4.68, 5.388], [5.588, 3.795, 2.219], [7.118, 10.165, 5.415], [2.504, 9.004, 1.582], [8.633, 5.338, 6.19], [6.283, 7.44, 5.618], [1.889, 3.256, 2.406], [2.359, 10.1, 9.347], [0.823, 7.436, 6.589], [7.775, 7.614, 1.01], [4.37, 2.75, 7.661], [1.621, 10.214, 6.605], [3.37, 5.097, 4.163]], "Zn": [[7.55, 3.807, 9.726], [9.318, 5.333, 4.381], [0.692, 4.775, 2.19], [5.867, 10.072, 9.432], [4.907, 6.362, 4.695]]}}, "run_times": ["melt and quench on the learned potential PET-MAD-S 1.6, 6 runs (100 to 102 atoms): 2,535 to 4,192 s each on 16 vCPUs (AMD EPYC, Intel Xeon).", "r²SCAN response to a field in our DFT code, 4 runs (100 to 102 atoms): 33 to 39 s each on one H100."]}